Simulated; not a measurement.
{"material": "amorphous Zr₀.₈Al₀.₂O₁.₉ on 4H-SiC", "family": "amorphous insulators on GaN and silicon carbide", "design": {"channel": "4H-SiC", "host": "Zr", "guest": "Al", "share": 0.2, "nitrogen": 0}, "what": "one periodic stack of amorphous Zr₀.₈Al₀.₂O₁.₉ and 4H-SiC(0001), with two interfaces", "formula": "Al6Zr24C120H24O69Si120", "method": "Quenched from the melt with the learned potential PET-MAD, and partly relaxed in r²SCAN with the channel's inner planes held. The barriers use this stack's line-up, HSE06 edges for the channel, and dielectric-dependent PBE0 edges for the vibrating glass. The channel is two mirrored halves, whose backs are capped with hydrogen and face each other across a gap.", "check_against_measurements": {"summary": "Barriers for holes were compared with 18 photoemission values from three groups, mostly of simple oxides on GaN. A change of insulator within one group's values was 0.63 eV off, against 1.03 eV for predicting no change, but among the metal oxides alone it was hardly better than predicting no change. Barriers for electrons failed the same check (1.6 eV off, no better than no change), and oxynitrides, the interface's own dipole and the other properties are unchecked.", "properties": {"barrier for holes": {"bar": "missed, with an error in a change of 0.63 eV, where 0.5 was allowed and predicting no change gives 1.03", "least_change_taken_as_resolved": "0.65 eV"}}, "failed": {"barrier for electrons": "an error in a change of 1.63 eV, against a bar of 0.50 and 1.60 for predicting no change"}}, "known_limit": "Against 12 measured cases on GaN and SiC, ten of this method's conduction edges were within about 0.8 eV, as often high as low. MgO's was about 3 eV too low, and that of an oxide of Al and Ti 1.5 eV too high. So a change in the barrier for electrons between insulators was no better than predicting none.", "caveats": ["By our own rule, a cell is partly crystallised if its cations' strongest Bragg peak is over half a perfect crystal's. Glassy ones have 0.15 to 0.4 of it, and some lie between.", "The hybrid's gaps of these glasses can miss those of real films by about 2 eV either way. Silica's is 9.9 eV against a measured 8.9 (Afanas'ev and Stesmans, 2000), and MgO's barriers on GaN are 2.3 eV for holes and 0.1 for electrons, against a measured 1.2 and 2.8 (Supardan and colleagues, 2019)."], "quench_ps": 13.8, "partly_crystallised": false, "strongest_bragg_peak_of_the_cations": 0.307, "barriers_ev": {"electrons": 0.216, "holes": 2.444}, "r2scan_gap_at_one_k_point_ev": 2.415, "largest_force_left_ev_angstrom": 0.135, "structure_from_learned_potential": {"lattice_angstrom": [[9.228, 5.328, 0.0], [-9.228, 5.328, 0.0], [0.0, 0.0, 43.266]], "sites_fractional": [["Si", 0.998, 0.5006, 0.6326], ["Si", 0.1657, 0.8387, 0.6355], ["Si", 0.0006, 0.0019, 0.6336], ["Si", 0.1659, 0.3356, 0.6319], ["Si", 0.333, 0.6693, 0.6329], ["Si", 0.3335, 0.1693, 0.6329], ["Si", 0.4974, 0.5011, 0.6329], ["Si", 0.664, 0.834, 0.6337], ["Si", 0.499, 0.0047, 0.6321], ["Si", 0.6663, 0.3425, 0.6354], ["Si", 0.834, 0.6695, 0.6338], ["Si", 0.8307, 0.164, 0.6347], ["C", 0.1656, 0.6702, 0.6198], ["C", 0.3317, 0.0015, 0.6186], ["C", 0.166, 0.1683, 0.6188], ["C", 0.3322, 0.5018, 0.6181], ["C", 0.4995, 0.8367, 0.6186], ["C", 0.4993, 0.336, 0.6187], ["C", 0.6657, 0.6678, 0.6194], ["C", 0.8325, 0.0001, 0.6192], ["C", 0.6684, 0.1729, 0.6202], ["C", 0.8329, 0.5033, 0.6189], ["C", 0.9994, 0.8354, 0.6193], ["C", 0.9968, 0.3317, 0.6191], ["Si", 0.1665, 0.6679, 0.5757], ["Si", 0.3326, 0.9998, 0.5753], ["Si", 0.1665, 0.1667, 0.5752], ["Si", 0.3332, 0.5001, 0.5749], ["Si", 0.4999, 0.8339, 0.5752], ["Si", 0.5001, 0.3338, 0.5753], ["Si", 0.6667, 0.6669, 0.5755], ["Si", 0.8331, 0.9999, 0.5755], ["Si", 0.6674, 0.1684, 0.5758], ["Si", 0.8329, 0.5005, 0.5754], ["Si", 0.9999, 0.8335, 0.5756], ["Si", 0.9989, 0.3325, 0.5753], ["C", 0.1667, 0.5, 0.5608], ["C", 0.3333, 0.8333, 0.5608], ["C", 0.1667, 1.0, 0.5608], ["C", 0.3333, 0.3333, 0.5608], ["C", 0.5, 0.6667, 0.5608], ["C", 0.5, 0.1667, 0.5608], ["C", 0.6667, 0.5, 0.5608], ["C", 0.8333, 0.8333, 0.5608], ["C", 0.6667, 1.0, 0.5608], ["C", 0.8333, 0.3333, 0.5608], ["C", 0.0, 0.6667, 0.5608], ["C", 0.0, 0.1667, 0.5608], ["Si", 0.1667, 0.5, 0.517], ["Si", 0.3333, 0.8333, 0.517], ["Si", 0.1667, 1.0, 0.517], ["Si", 0.3333, 0.3333, 0.517], ["Si", 0.5, 0.6667, 0.517], ["Si", 0.5, 0.1667, 0.517], ["Si", 0.6667, 0.5, 0.517], ["Si", 0.8333, 0.8333, 0.517], ["Si", 0.6667, 1.0, 0.517], ["Si", 0.8333, 0.3333, 0.517], ["Si", 0.0, 0.6667, 0.517], ["Si", 0.0, 0.1667, 0.517], ["C", 0.1667, 0.6667, 0.5024], ["C", 0.3333, 0.0, 0.5024], ["C", 0.1667, 0.1667, 0.5024], ["C", 0.3333, 0.5, 0.5024], ["C", 0.5, 0.8333, 0.5024], ["C", 0.5, 0.3333, 0.5024], ["C", 0.6667, 0.6667, 0.5024], ["C", 0.8333, 0.0, 0.5024], ["C", 0.6667, 0.1667, 0.5024], ["C", 0.8333, 0.5, 0.5024], ["C", 0.0, 0.8333, 0.5024], ["C", 0.0, 0.3333, 0.5024], ["Si", 0.1667, 0.6667, 0.4588], ["Si", 0.3333, 0.0, 0.4588], ["Si", 0.1667, 0.1667, 0.4588], ["Si", 0.3333, 0.5, 0.4588], ["Si", 0.5, 0.8333, 0.4588], ["Si", 0.5, 0.3333, 0.4588], ["Si", 0.6667, 0.6667, 0.4588], ["Si", 0.8333, 0.0, 0.4588], ["Si", 0.6667, 0.1667, 0.4588], ["Si", 0.8333, 0.5, 0.4588], ["Si", 0.0, 0.8333, 0.4588], ["Si", 0.0, 0.3333, 0.4588], ["C", 1.0, 0.5, 0.4444], ["C", 0.1667, 0.8333, 0.4444], ["C", 0.0, 0.0, 0.4444], ["C", 0.1667, 0.3333, 0.4444], ["C", 0.3333, 0.6667, 0.4444], ["C", 0.3333, 0.1667, 0.4444], ["C", 0.5, 0.5, 0.4444], ["C", 0.6667, 0.8333, 0.4444], ["C", 0.5, 1.0, 0.4444], ["C", 0.6667, 0.3333, 0.4444], ["C", 0.8333, 0.6667, 0.4444], ["C", 0.8333, 0.1667, 0.4444], ["Si", 1.0, 0.5, 0.4006], ["Si", 0.1667, 0.8333, 0.4006], ["Si", 0.0, 0.0, 0.4006], ["Si", 0.1667, 0.3333, 0.4006], ["Si", 0.3333, 0.6667, 0.4006], ["Si", 0.3333, 0.1667, 0.4006], ["Si", 0.5, 0.5, 0.4006], ["Si", 0.6667, 0.8333, 0.4006], ["Si", 0.5, 1.0, 0.4006], ["Si", 0.6667, 0.3333, 0.4006], ["Si", 0.8333, 0.6667, 0.4006], ["Si", 0.8333, 0.1667, 0.4006], ["C", 0.1667, 0.6667, 0.386], ["C", 0.3333, 0.0, 0.386], ["C", 0.1667, 0.1667, 0.386], ["C", 0.3333, 0.5, 0.386], ["C", 0.5, 0.8333, 0.386], ["C", 0.5, 0.3333, 0.386], ["C", 0.6667, 0.6667, 0.386], ["C", 0.8333, 0.0, 0.386], ["C", 0.6667, 0.1667, 0.386], ["C", 0.8333, 0.5, 0.386], ["C", 0.0, 0.8333, 0.386], ["C", 0.0, 0.3333, 0.386], ["H", 0.1667, 0.6667, 0.3613], ["H", 0.3333, 0.0, 0.3613], ["H", 0.1667, 0.1667, 0.3613], ["H", 0.3333, 0.5, 0.3613], ["H", 0.5, 0.8333, 0.3613], ["H", 0.5, 0.3333, 0.3613], ["H", 0.6667, 0.6667, 0.3613], ["H", 0.8333, 0.0, 0.3613], ["H", 0.6667, 0.1667, 0.3613], ["H", 0.8333, 0.5, 0.3613], ["H", 0.0, 0.8333, 0.3613], ["H", 0.0, 0.3333, 0.3613], ["Si", 0.0034, 0.5044, 0.0024], ["Si", 0.1673, 0.8367, 0.9992], ["Si", 0.0026, 0.0049, 0.9989], ["Si", 0.1673, 0.339, 0.9984], ["Si", 0.3376, 0.6712, 0.0012], ["Si", 0.3359, 0.1716, 0.9999], ["Si", 0.5012, 0.5039, 0.9996], ["Si", 0.6703, 0.8413, 0.9988], ["Si", 0.5025, 0.0039, 0.0002], ["Si", 0.6667, 0.336, 0.0006], ["Si", 0.8371, 0.6667, 0.9999], ["Si", 0.8382, 0.1754, 0.0009], ["C", 0.17, 0.673, 0.0146], ["C", 0.3338, 0.0022, 0.0139], ["C", 0.1681, 0.172, 0.0138], ["C", 0.3346, 0.5018, 0.0143], ["C", 0.5034, 0.8374, 0.0151], ["C", 0.5009, 0.3376, 0.0146], ["C", 0.6701, 0.6714, 0.0129], ["C", 0.8372, 0.006, 0.014], ["C", 0.6692, 0.1709, 0.015], ["C", 0.8346, 0.5016, 0.0154], ["C", 0.0011, 0.8359, 0.0139], ["C", 0.0035, 0.3378, 0.0153], ["Si", 0.1675, 0.6686, 0.0584], ["Si", 0.333, 0.9999, 0.0578], ["Si", 0.1668, 0.1679, 0.0576], ["Si", 0.3335, 0.4995, 0.058], ["Si", 0.5009, 0.8341, 0.0582], ["Si", 0.4998, 0.334, 0.0581], ["Si", 0.6672, 0.6677, 0.0575], ["Si", 0.834, 0.0009, 0.0578], ["Si", 0.6671, 0.1673, 0.0583], ["Si", 0.8332, 0.5001, 0.0586], ["Si", 0.0003, 0.8339, 0.0578], ["Si", 0.0006, 0.3335, 0.0586], ["C", 0.1667, 0.5, 0.0726], ["C", 0.3333, 0.8333, 0.0726], ["C", 0.1667, 1.0, 0.0726], ["C", 0.3333, 0.3333, 0.0726], ["C", 0.5, 0.6667, 0.0726], ["C", 0.5, 0.1667, 0.0726], ["C", 0.6667, 0.5, 0.0726], ["C", 0.8333, 0.8333, 0.0726], ["C", 0.6667, 1.0, 0.0726], ["C", 0.8333, 0.3333, 0.0726], ["C", 0.0, 0.6667, 0.0726], ["C", 0.0, 0.1667, 0.0726], ["Si", 0.1667, 0.5, 0.1164], ["Si", 0.3333, 0.8333, 0.1164], ["Si", 0.1667, 1.0, 0.1164], ["Si", 0.3333, 0.3333, 0.1164], ["Si", 0.5, 0.6667, 0.1164], ["Si", 0.5, 0.1667, 0.1164], ["Si", 0.6667, 0.5, 0.1164], ["Si", 0.8333, 0.8333, 0.1164], ["Si", 0.6667, 1.0, 0.1164], ["Si", 0.8333, 0.3333, 0.1164], ["Si", 0.0, 0.6667, 0.1164], ["Si", 0.0, 0.1667, 0.1164], ["C", 0.1667, 0.6667, 0.131], ["C", 0.3333, 0.0, 0.131], ["C", 0.1667, 0.1667, 0.131], ["C", 0.3333, 0.5, 0.131], ["C", 0.5, 0.8333, 0.131], ["C", 0.5, 0.3333, 0.131], ["C", 0.6667, 0.6667, 0.131], ["C", 0.8333, 0.0, 0.131], ["C", 0.6667, 0.1667, 0.131], ["C", 0.8333, 0.5, 0.131], ["C", 0.0, 0.8333, 0.131], ["C", 0.0, 0.3333, 0.131], ["Si", 0.1667, 0.6667, 0.1746], ["Si", 0.3333, 0.0, 0.1746], ["Si", 0.1667, 0.1667, 0.1746], ["Si", 0.3333, 0.5, 0.1746], ["Si", 0.5, 0.8333, 0.1746], ["Si", 0.5, 0.3333, 0.1746], ["Si", 0.6667, 0.6667, 0.1746], ["Si", 0.8333, 0.0, 0.1746], ["Si", 0.6667, 0.1667, 0.1746], ["Si", 0.8333, 0.5, 0.1746], ["Si", 0.0, 0.8333, 0.1746], ["Si", 0.0, 0.3333, 0.1746], ["C", 1.0, 0.5, 0.189], ["C", 0.1667, 0.8333, 0.189], ["C", 0.0, 0.0, 0.189], ["C", 0.1667, 0.3333, 0.189], ["C", 0.3333, 0.6667, 0.189], ["C", 0.3333, 0.1667, 0.189], ["C", 0.5, 0.5, 0.189], ["C", 0.6667, 0.8333, 0.189], ["C", 0.5, 1.0, 0.189], ["C", 0.6667, 0.3333, 0.189], ["C", 0.8333, 0.6667, 0.189], ["C", 0.8333, 0.1667, 0.189], ["Si", 1.0, 0.5, 0.2328], ["Si", 0.1667, 0.8333, 0.2328], ["Si", 0.0, 0.0, 0.2328], ["Si", 0.1667, 0.3333, 0.2328], ["Si", 0.3333, 0.6667, 0.2328], ["Si", 0.3333, 0.1667, 0.2328], ["Si", 0.5, 0.5, 0.2328], ["Si", 0.6667, 0.8333, 0.2328], ["Si", 0.5, 1.0, 0.2328], ["Si", 0.6667, 0.3333, 0.2328], ["Si", 0.8333, 0.6667, 0.2328], ["Si", 0.8333, 0.1667, 0.2328], ["C", 0.1667, 0.6667, 0.2474], ["C", 0.3333, 0.0, 0.2474], ["C", 0.1667, 0.1667, 0.2474], ["C", 0.3333, 0.5, 0.2474], ["C", 0.5, 0.8333, 0.2474], ["C", 0.5, 0.3333, 0.2474], ["C", 0.6667, 0.6667, 0.2474], ["C", 0.8333, 0.0, 0.2474], ["C", 0.6667, 0.1667, 0.2474], ["C", 0.8333, 0.5, 0.2474], ["C", 0.0, 0.8333, 0.2474], ["C", 0.0, 0.3333, 0.2474], ["H", 0.1667, 0.6667, 0.2721], ["H", 0.3333, 0.0, 0.2721], ["H", 0.1667, 0.1667, 0.2721], ["H", 0.3333, 0.5, 0.2721], ["H", 0.5, 0.8333, 0.2721], ["H", 0.5, 0.3333, 0.2721], ["H", 0.6667, 0.6667, 0.2721], ["H", 0.8333, 0.0, 0.2721], ["H", 0.6667, 0.1667, 0.2721], ["H", 0.8333, 0.5, 0.2721], ["H", 0.0, 0.8333, 0.2721], ["H", 0.0, 0.3333, 0.2721], ["O", 0.9899, 0.4879, 0.67], ["Zr", 0.3698, 0.5705, 0.9284], ["O", 0.4853, 0.8338, 0.8053], ["O", 0.618, 0.7754, 0.8547], ["O", 0.6787, 0.868, 0.9614], ["O", 0.5301, 0.4931, 0.8405], ["O", 0.9319, 0.2786, 0.7265], ["O", 0.6751, 0.0605, 0.9081], ["O", 0.3427, 0.667, 0.964], ["O", 0.7117, 0.104, 0.8511], ["O", 0.1646, 0.9053, 0.8249], ["O", 0.8736, 0.4204, 0.9178], ["Zr", 0.7807, 0.7334, 0.8685], ["O", 0.9775, 0.2477, 0.9026], ["O", 0.0737, 0.2581, 0.8395], ["O", 0.1546, 0.3522, 0.9603], ["O", 0.2505, 0.8004, 0.7686], ["O", 0.2007, 0.9838, 0.7284], ["Zr", 0.2173, 0.9407, 0.8674], ["Zr", 0.3191, 0.5069, 0.6996], ["O", 0.2697, 0.1931, 0.8521], ["Zr", 0.6693, 0.4924, 0.9337], ["O", 0.9411, 0.9438, 0.8712], ["Zr", 0.6362, 0.274, 0.7605], ["Zr", 0.7967, 0.8602, 0.7648], ["O", 0.324, 0.4384, 0.7993], ["Zr", 0.474, 0.9235, 0.7655], ["O", 0.0341, 0.688, 0.7226], ["O", 0.5447, 0.5456, 0.9038], ["Al", 0.6639, 0.549, 0.8094], ["Zr", 0.6552, 0.523, 0.7037], ["O", 0.8349, 0.6459, 0.9047], ["Zr", 0.3871, 0.0756, 0.7039], ["O", 0.166, 0.3383, 0.6703], ["O", 0.6403, 0.6851, 0.7919], ["O", 0.2871, 0.6017, 0.8483], ["O", 0.6002, 0.3266, 0.8936], ["O", 0.8251, 0.1417, 0.6733], ["O", 0.6657, 0.3703, 0.6724], ["O", 0.1202, 0.7584, 0.8915], ["O", 0.8436, 0.0277, 0.7951], ["O", 0.637, 0.8953, 0.7428], ["O", 0.4792, 0.5348, 0.7301], ["Zr", 0.9558, 0.4678, 0.7138], ["O", 0.5217, 0.0131, 0.9631], ["O", 0.154, 0.8403, 0.9594], ["Zr", 0.4582, 0.6502, 0.82], ["O", 0.5769, 0.4038, 0.7839], ["Al", 0.6752, 0.021, 0.9473], ["Zr", 0.1205, 0.4569, 0.871], ["O", 0.4925, 0.5041, 0.6713], ["O", 0.1633, 0.8567, 0.673], ["O", 0.0058, 0.0071, 0.6718], ["O", 0.4694, 0.2748, 0.729], ["O", 0.9161, 0.3817, 0.8542], ["O", 0.7646, 0.4422, 0.7309], ["O", 0.4155, 0.9836, 0.8686], ["O", 0.7795, 0.7141, 0.7262], ["Zr", 0.5483, 0.9083, 0.8752], ["O", 0.9294, 0.9954, 0.7273], ["O", 0.1495, 0.531, 0.9152], ["O", 0.5957, 0.1163, 0.7281], ["O", 0.3281, 0.1607, 0.9624], ["O", 0.8425, 0.6466, 0.9617], ["O", 0.4463, 0.0857, 0.7788], ["Zr", 0.446, 0.3677, 0.876], ["O", 0.3377, 0.6599, 0.6702], ["O", 0.1901, 0.0604, 0.9061], ["O", 0.6538, 0.8392, 0.6714], ["Al", 0.2236, 0.2645, 0.8181], ["O", 0.9773, 0.8519, 0.7722], ["Zr", 0.0799, 0.1477, 0.8838], ["Zr", 0.8575, 0.1904, 0.818], ["O", 0.5053, 0.5099, 0.9608], ["O", 0.3387, 0.1689, 0.6704], ["Al", 0.2153, 0.7393, 0.7294], ["Zr", 0.9879, 0.8434, 0.7058], ["Zr", 0.6374, 0.9765, 0.7], ["O", 0.2261, 0.1685, 0.7857], ["O", 0.0184, 0.0056, 0.9612], ["Zr", 0.0181, 0.1796, 0.7042], ["O", 0.0122, 0.5054, 0.9648], ["O", 0.5037, 0.0158, 0.6703], ["O", 0.7848, 0.2785, 0.789], ["O", 0.8338, 0.6739, 0.6722], ["Al", 0.0041, 0.3578, 0.9399], ["Zr", 0.7598, 0.2658, 0.8867], ["Zr", 0.0141, 0.6471, 0.9282], ["O", 0.2125, 0.3085, 0.7271], ["Al", 0.1763, 0.0174, 0.946], ["O", 0.6582, 0.3449, 0.9632], ["Zr", 0.3725, 0.3537, 0.7578], ["Zr", 0.1851, 0.9528, 0.7801], ["O", 0.1861, 0.5613, 0.7245], ["O", 0.8126, 0.6394, 0.8341], ["O", 0.8414, 0.1853, 0.9618], ["O", 0.3934, 0.8692, 0.7187], ["O", 0.2642, 0.379, 0.892], ["O", 0.457, 0.7556, 0.9066]]}, "structure_after_r2scan": {"lattice_angstrom": [[9.228, 5.328, 0.0], [-9.228, 5.328, 0.0], [0.0, 0.0, 43.266]], "sites_fractional": [["Si", 0.9979, 0.4975, 0.632], ["Si", 0.1672, 0.8362, 0.6355], ["Si", 0.0006, 0.9982, 0.6337], ["Si", 0.1653, 0.3318, 0.6317], ["Si", 0.3323, 0.6649, 0.6332], ["Si", 0.335, 0.166, 0.6331], ["Si", 0.4965, 0.4977, 0.6326], ["Si", 0.6639, 0.8318, 0.6335], ["Si", 0.5012, 0.0003, 0.6329], ["Si", 0.6678, 0.3391, 0.6349], ["Si", 0.8327, 0.6661, 0.6337], ["Si", 0.833, 0.1622, 0.6332], ["C", 0.166, 0.6676, 0.62], ["C", 0.334, 0.999, 0.6189], ["C", 0.1666, 0.1651, 0.6191], ["C", 0.3316, 0.4984, 0.6181], ["C", 0.4987, 0.8325, 0.6188], ["C", 0.5001, 0.3334, 0.6189], ["C", 0.6651, 0.6653, 0.6195], ["C", 0.8332, 0.9969, 0.6189], ["C", 0.6685, 0.1696, 0.6202], ["C", 0.8333, 0.5013, 0.6186], ["C", 0.9996, 0.8323, 0.6197], ["C", 0.9981, 0.3301, 0.6184], ["Si", 0.1667, 0.6675, 0.5758], ["Si", 0.3333, 0.9993, 0.5754], ["Si", 0.1666, 0.1661, 0.5753], ["Si", 0.3331, 0.4996, 0.5749], ["Si", 0.4995, 0.8331, 0.5753], ["Si", 0.5002, 0.3332, 0.5753], ["Si", 0.6665, 0.6665, 0.5755], ["Si", 0.8333, 0.9992, 0.5753], ["Si", 0.6672, 0.1677, 0.5758], ["Si", 0.833, 0.5003, 0.5753], ["Si", 0.9999, 0.8329, 0.5757], ["Si", 0.9993, 0.3323, 0.5749], ["C", 0.1667, 0.5, 0.5608], ["C", 0.3333, 0.8333, 0.5608], ["C", 0.1667, 1.0, 0.5608], ["C", 0.3333, 0.3333, 0.5608], ["C", 0.5, 0.6667, 0.5608], ["C", 0.5, 0.1667, 0.5608], ["C", 0.6667, 0.5, 0.5608], ["C", 0.8333, 0.8333, 0.5608], ["C", 0.6667, 1.0, 0.5608], ["C", 0.8333, 0.3333, 0.5608], ["C", 0.0, 0.6667, 0.5608], ["C", 0.0, 0.1667, 0.5608], ["Si", 0.1667, 0.5, 0.517], ["Si", 0.3333, 0.8333, 0.517], ["Si", 0.1667, 1.0, 0.517], ["Si", 0.3333, 0.3333, 0.517], ["Si", 0.5, 0.6667, 0.517], ["Si", 0.5, 0.1667, 0.517], ["Si", 0.6667, 0.5, 0.517], ["Si", 0.8333, 0.8333, 0.517], ["Si", 0.6667, 1.0, 0.517], ["Si", 0.8333, 0.3333, 0.517], ["Si", 0.0, 0.6667, 0.517], ["Si", 0.0, 0.1667, 0.517], ["C", 0.1667, 0.6667, 0.5024], ["C", 0.3333, 0.0, 0.5024], ["C", 0.1667, 0.1667, 0.5024], ["C", 0.3333, 0.5, 0.5024], ["C", 0.5, 0.8333, 0.5024], ["C", 0.5, 0.3333, 0.5024], ["C", 0.6667, 0.6667, 0.5024], ["C", 0.8333, 0.0, 0.5024], ["C", 0.6667, 0.1667, 0.5024], ["C", 0.8333, 0.5, 0.5024], ["C", 0.0, 0.8333, 0.5024], ["C", 0.0, 0.3333, 0.5024], ["Si", 0.1667, 0.6667, 0.4588], ["Si", 0.3333, 0.0, 0.4588], ["Si", 0.1667, 0.1667, 0.4588], ["Si", 0.3333, 0.5, 0.4588], ["Si", 0.5, 0.8333, 0.4588], ["Si", 0.5, 0.3333, 0.4588], ["Si", 0.6667, 0.6667, 0.4588], ["Si", 0.8333, 0.0, 0.4588], ["Si", 0.6667, 0.1667, 0.4588], ["Si", 0.8333, 0.5, 0.4588], ["Si", 0.0, 0.8333, 0.4588], ["Si", 0.0, 0.3333, 0.4588], ["C", 1.0, 0.5, 0.4444], ["C", 0.1667, 0.8333, 0.4444], ["C", 0.0, 0.0, 0.4444], ["C", 0.1667, 0.3333, 0.4444], ["C", 0.3333, 0.6667, 0.4444], ["C", 0.3333, 0.1667, 0.4444], ["C", 0.5, 0.5, 0.4444], ["C", 0.6667, 0.8333, 0.4444], ["C", 0.5, 1.0, 0.4444], ["C", 0.6667, 0.3333, 0.4444], ["C", 0.8333, 0.6667, 0.4444], ["C", 0.8333, 0.1667, 0.4444], ["Si", 1.0, 0.5, 0.4006], ["Si", 0.1667, 0.8333, 0.4006], ["Si", 0.0, 0.0, 0.4006], ["Si", 0.1667, 0.3333, 0.4006], ["Si", 0.3333, 0.6667, 0.4006], ["Si", 0.3333, 0.1667, 0.4006], ["Si", 0.5, 0.5, 0.4006], ["Si", 0.6667, 0.8333, 0.4006], ["Si", 0.5, 1.0, 0.4006], ["Si", 0.6667, 0.3333, 0.4006], ["Si", 0.8333, 0.6667, 0.4006], ["Si", 0.8333, 0.1667, 0.4006], ["C", 0.1667, 0.6667, 0.386], ["C", 0.3333, 0.0, 0.386], ["C", 0.1667, 0.1667, 0.386], ["C", 0.3333, 0.5, 0.386], ["C", 0.5, 0.8333, 0.386], ["C", 0.5, 0.3333, 0.386], ["C", 0.6667, 0.6667, 0.386], ["C", 0.8333, 0.0, 0.386], ["C", 0.6667, 0.1667, 0.386], ["C", 0.8333, 0.5, 0.386], ["C", 0.0, 0.8333, 0.386], ["C", 0.0, 0.3333, 0.386], ["H", 0.1667, 0.6667, 0.3613], ["H", 0.3333, 0.0, 0.3613], ["H", 0.1667, 0.1667, 0.3613], ["H", 0.3333, 0.5, 0.3613], ["H", 0.5, 0.8333, 0.3613], ["H", 0.5, 0.3333, 0.3613], ["H", 0.6667, 0.6667, 0.3613], ["H", 0.8333, 0.0, 0.3613], ["H", 0.6667, 0.1667, 0.3613], ["H", 0.8333, 0.5, 0.3613], ["H", 0.0, 0.8333, 0.3613], ["H", 0.0, 0.3333, 0.3613], ["Si", 0.0007, 0.5004, 0.0021], ["Si", 0.1645, 0.832, 0.999], ["Si", 0.0008, 0.0014, 0.9986], ["Si", 0.1654, 0.3352, 0.9985], ["Si", 0.3359, 0.6676, 0.001], ["Si", 0.3337, 0.1675, 0.9997], ["Si", 0.4991, 0.5002, 0.0005], ["Si", 0.6683, 0.8371, 0.999], ["Si", 0.5001, 1.0, 0.0003], ["Si", 0.6642, 0.3317, 0.0009], ["Si", 0.8336, 0.6625, 0.9995], ["Si", 0.8353, 0.171, 0.0009], ["C", 0.1678, 0.6689, 0.0142], ["C", 0.3317, 0.9985, 0.0138], ["C", 0.1666, 0.1689, 0.0137], ["C", 0.3324, 0.4986, 0.0145], ["C", 0.5012, 0.8337, 0.0151], ["C", 0.4987, 0.3336, 0.0148], ["C", 0.6684, 0.6683, 0.013], ["C", 0.8357, 0.0028, 0.0139], ["C", 0.6671, 0.1674, 0.015], ["C", 0.8329, 0.4985, 0.0152], ["C", 0.9985, 0.8322, 0.0135], ["C", 0.0012, 0.3343, 0.015], ["Si", 0.1671, 0.6679, 0.0582], ["Si", 0.3326, 0.9991, 0.0578], ["Si", 0.1665, 0.1675, 0.0576], ["Si", 0.3329, 0.4989, 0.0581], ["Si", 0.5004, 0.8334, 0.0582], ["Si", 0.4992, 0.3331, 0.0582], ["Si", 0.6672, 0.6673, 0.0576], ["Si", 0.8339, 0.0005, 0.0578], ["Si", 0.6668, 0.1668, 0.0584], ["Si", 0.833, 0.4996, 0.0585], ["Si", 0.9996, 0.833, 0.0577], ["Si", 0.0002, 0.3329, 0.0585], ["C", 0.1667, 0.5, 0.0726], ["C", 0.3333, 0.8333, 0.0726], ["C", 0.1667, 1.0, 0.0726], ["C", 0.3333, 0.3333, 0.0726], ["C", 0.5, 0.6667, 0.0726], ["C", 0.5, 0.1667, 0.0726], ["C", 0.6667, 0.5, 0.0726], ["C", 0.8333, 0.8333, 0.0726], ["C", 0.6667, 1.0, 0.0726], ["C", 0.8333, 0.3333, 0.0726], ["C", 0.0, 0.6667, 0.0726], ["C", 0.0, 0.1667, 0.0726], ["Si", 0.1667, 0.5, 0.1164], ["Si", 0.3333, 0.8333, 0.1164], ["Si", 0.1667, 1.0, 0.1164], ["Si", 0.3333, 0.3333, 0.1164], ["Si", 0.5, 0.6667, 0.1164], ["Si", 0.5, 0.1667, 0.1164], ["Si", 0.6667, 0.5, 0.1164], ["Si", 0.8333, 0.8333, 0.1164], ["Si", 0.6667, 1.0, 0.1164], ["Si", 0.8333, 0.3333, 0.1164], ["Si", 0.0, 0.6667, 0.1164], ["Si", 0.0, 0.1667, 0.1164], ["C", 0.1667, 0.6667, 0.131], ["C", 0.3333, 0.0, 0.131], ["C", 0.1667, 0.1667, 0.131], ["C", 0.3333, 0.5, 0.131], ["C", 0.5, 0.8333, 0.131], ["C", 0.5, 0.3333, 0.131], ["C", 0.6667, 0.6667, 0.131], ["C", 0.8333, 0.0, 0.131], ["C", 0.6667, 0.1667, 0.131], ["C", 0.8333, 0.5, 0.131], ["C", 0.0, 0.8333, 0.131], ["C", 0.0, 0.3333, 0.131], ["Si", 0.1667, 0.6667, 0.1746], ["Si", 0.3333, 0.0, 0.1746], ["Si", 0.1667, 0.1667, 0.1746], ["Si", 0.3333, 0.5, 0.1746], ["Si", 0.5, 0.8333, 0.1746], ["Si", 0.5, 0.3333, 0.1746], ["Si", 0.6667, 0.6667, 0.1746], ["Si", 0.8333, 0.0, 0.1746], ["Si", 0.6667, 0.1667, 0.1746], ["Si", 0.8333, 0.5, 0.1746], ["Si", 0.0, 0.8333, 0.1746], ["Si", 0.0, 0.3333, 0.1746], ["C", 1.0, 0.5, 0.189], ["C", 0.1667, 0.8333, 0.189], ["C", 0.0, 0.0, 0.189], ["C", 0.1667, 0.3333, 0.189], ["C", 0.3333, 0.6667, 0.189], ["C", 0.3333, 0.1667, 0.189], ["C", 0.5, 0.5, 0.189], ["C", 0.6667, 0.8333, 0.189], ["C", 0.5, 1.0, 0.189], ["C", 0.6667, 0.3333, 0.189], ["C", 0.8333, 0.6667, 0.189], ["C", 0.8333, 0.1667, 0.189], ["Si", 1.0, 0.5, 0.2328], ["Si", 0.1667, 0.8333, 0.2328], ["Si", 0.0, 0.0, 0.2328], ["Si", 0.1667, 0.3333, 0.2328], ["Si", 0.3333, 0.6667, 0.2328], ["Si", 0.3333, 0.1667, 0.2328], ["Si", 0.5, 0.5, 0.2328], ["Si", 0.6667, 0.8333, 0.2328], ["Si", 0.5, 1.0, 0.2328], ["Si", 0.6667, 0.3333, 0.2328], ["Si", 0.8333, 0.6667, 0.2328], ["Si", 0.8333, 0.1667, 0.2328], ["C", 0.1667, 0.6667, 0.2474], ["C", 0.3333, 0.0, 0.2474], ["C", 0.1667, 0.1667, 0.2474], ["C", 0.3333, 0.5, 0.2474], ["C", 0.5, 0.8333, 0.2474], ["C", 0.5, 0.3333, 0.2474], ["C", 0.6667, 0.6667, 0.2474], ["C", 0.8333, 0.0, 0.2474], ["C", 0.6667, 0.1667, 0.2474], ["C", 0.8333, 0.5, 0.2474], ["C", 0.0, 0.8333, 0.2474], ["C", 0.0, 0.3333, 0.2474], ["H", 0.1667, 0.6667, 0.2721], ["H", 0.3333, 0.0, 0.2721], ["H", 0.1667, 0.1667, 0.2721], ["H", 0.3333, 0.5, 0.2721], ["H", 0.5, 0.8333, 0.2721], ["H", 0.5, 0.3333, 0.2721], ["H", 0.6667, 0.6667, 0.2721], ["H", 0.8333, 0.0, 0.2721], ["H", 0.6667, 0.1667, 0.2721], ["H", 0.8333, 0.5, 0.2721], ["H", 0.0, 0.8333, 0.2721], ["H", 0.0, 0.3333, 0.2721], ["O", 0.9874, 0.4794, 0.6692], ["Zr", 0.3518, 0.5455, 0.9299], ["O", 0.4631, 0.7921, 0.801], ["O", 0.6101, 0.7552, 0.8545], ["O", 0.6764, 0.8616, 0.9616], ["O", 0.5267, 0.4722, 0.8413], ["O", 0.9034, 0.2497, 0.7248], ["O", 0.6613, 0.0394, 0.9082], ["O", 0.3392, 0.6595, 0.9638], ["O", 0.6937, 0.0806, 0.8513], ["O", 0.1356, 0.882, 0.8241], ["O", 0.8654, 0.4077, 0.917], ["Zr", 0.779, 0.7179, 0.8654], ["O", 0.9622, 0.2289, 0.903], ["O", 0.0568, 0.2306, 0.8393], ["O", 0.153, 0.3482, 0.96], ["O", 0.2182, 0.7705, 0.769], ["O", 0.1754, 0.9664, 0.7278], ["Zr", 0.1994, 0.9221, 0.8661], ["Zr", 0.3088, 0.4949, 0.6999], ["O", 0.2566, 0.1664, 0.8512], ["Zr", 0.6528, 0.4751, 0.9339], ["O", 0.9415, 0.9245, 0.8695], ["Zr", 0.6135, 0.2426, 0.7603], ["Zr", 0.7667, 0.835, 0.7641], ["O", 0.3119, 0.4109, 0.8006], ["Zr", 0.4462, 0.8916, 0.7631], ["O", 0.006, 0.6616, 0.7211], ["O", 0.5099, 0.5023, 0.9057], ["Al", 0.6519, 0.5215, 0.8088], ["Zr", 0.644, 0.5077, 0.7029], ["O", 0.811, 0.6247, 0.9036], ["Zr", 0.3607, 0.0376, 0.7022], ["O", 0.1622, 0.3304, 0.6703], ["O", 0.6268, 0.6566, 0.7915], ["O", 0.2751, 0.5822, 0.8479], ["O", 0.5898, 0.3032, 0.8932], ["O", 0.8339, 0.1439, 0.6716], ["O", 0.6728, 0.3657, 0.6724], ["O", 0.0971, 0.7425, 0.8913], ["O", 0.8217, 0.999, 0.7953], ["O", 0.6103, 0.8641, 0.7412], ["O", 0.465, 0.5085, 0.7301], ["Zr", 0.9277, 0.4399, 0.7115], ["O", 0.5177, 0.0064, 0.9633], ["O", 0.1484, 0.8324, 0.9592], ["Zr", 0.4447, 0.6217, 0.8202], ["O", 0.5579, 0.3731, 0.7845], ["Al", 0.6696, 0.0118, 0.9477], ["Zr", 0.1095, 0.4363, 0.8704], ["O", 0.4871, 0.4954, 0.6711], ["O", 0.17, 0.8569, 0.6731], ["O", 0.0047, 0.9998, 0.6722], ["O", 0.4425, 0.2364, 0.7303], ["O", 0.9027, 0.3563, 0.8536], ["O", 0.7409, 0.4152, 0.7314], ["O", 0.3913, 0.9439, 0.8668], ["O", 0.759, 0.6933, 0.726], ["Zr", 0.5334, 0.8832, 0.876], ["O", 0.8822, 0.9761, 0.7236], ["O", 0.1391, 0.5112, 0.9143], ["O", 0.5714, 0.0815, 0.7287], ["O", 0.3247, 0.155, 0.9622], ["O", 0.8335, 0.6379, 0.961], ["O", 0.4221, 0.0532, 0.7789], ["Zr", 0.4326, 0.3387, 0.8756], ["O", 0.3337, 0.6483, 0.6706], ["O", 0.1847, 0.0479, 0.9059], ["O", 0.6563, 0.8393, 0.6713], ["Al", 0.2055, 0.2359, 0.8181], ["O", 0.9589, 0.8406, 0.7659], ["Zr", 0.067, 0.1294, 0.8844], ["Zr", 0.8391, 0.1642, 0.8182], ["O", 0.5001, 0.5018, 0.962], ["O", 0.3415, 0.162, 0.6706], ["Al", 0.1817, 0.7057, 0.7304], ["Zr", 0.9677, 0.8279, 0.7074], ["Zr", 0.6628, 0.984, 0.7008], ["O", 0.2056, 0.1433, 0.7851], ["O", 0.0176, 0.0026, 0.9609], ["Zr", 0.0128, 0.1671, 0.7035], ["O", 0.0056, 0.497, 0.9642], ["O", 0.5103, 0.0055, 0.6713], ["O", 0.7618, 0.2465, 0.789], ["O", 0.8269, 0.6667, 0.6722], ["Al", 0.9955, 0.347, 0.9397], ["Zr", 0.7509, 0.2452, 0.8869], ["Zr", 0.9961, 0.6331, 0.9283], ["O", 0.1972, 0.2928, 0.7278], ["Al", 0.1737, 0.0093, 0.9459], ["O", 0.6538, 0.3358, 0.9634], ["Zr", 0.3574, 0.3263, 0.7577], ["Zr", 0.1632, 0.9287, 0.7792], ["O", 0.1586, 0.5317, 0.7241], ["O", 0.8071, 0.619, 0.8315], ["O", 0.8368, 0.1786, 0.9616], ["O", 0.3532, 0.8391, 0.7189], ["O", 0.2441, 0.3512, 0.8897], ["O", 0.4437, 0.7266, 0.9061]]}, "definitions": "The barrier for holes is the channel's valence edge less the insulator's, and that for electrons is the insulator's conduction edge less the channel's. By our own rule, the glass's valence edge passes over one filled level for every 20 anions, which in oxides usually puts it 0.2 to 0.7 eV under the highest, and with nitrogen can put it further. Its conduction edge passes over up to as many empty levels that are spread over fewer than ten atoms.", "run_times": ["r²SCAN and HSE06 on the channel's crystal (8 atoms): 8 s on 16 vCPUs (Intel Xeon).", "melt, quench and vibrations of the glass with PET-MAD, 6 runs (116 atoms): 927 to 3,151 s each on 4 vCPUs (AMD EPYC, Intel Xeon).", "r²SCAN relaxation of the glass in the DFT code, 6 runs (116 atoms): 116 to 660 s each on 16 vCPUs (AMD EPYC, Intel Xeon).", "levels of the glass in the DFT code, once with HSE06 and twice with dielectric-dependent PBE0, 6 runs (116 atoms): 345 to 671 s each on 16 vCPUs (AMD EPYC, Intel Xeon).", "melt and quench of the insulator on the channel with PET-MAD, 10 runs (267 atoms): 910 to 1,683 s each on 16 vCPUs (AMD EPYC, Intel Xeon).", "r²SCAN relaxation of the stack in the DFT code, 10 runs (363 atoms): 158 to 674 s each on 16 vCPUs (AMD EPYC, Intel Xeon)."]}